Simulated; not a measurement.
{"fragment": "ZrCpCl", "formula": "ZrC5H5Cl", "abbreviations": {"Cp": "cyclopentadienyl, C5H5"}, "face": "D0₂₃-ZrAl₃(110)", "about": "Part of a network of reactions for the thermal atomic layer deposition of ZrAl3 on itself. The slab was cut from the crystal at rev-vdW-DF2's lattice (a = 4.007, c = 17.296 Å), and is 8.6 Å thick, with its lowest 57% of atoms held and Al outermost. In rev-vdW-DF2 it had the lowest surface energy of 26 endings of 5 low-index faces that aren't polar, each in its smallest cell, at chemical potentials midway between those of the film's equilibria with its two neighbouring solids. In rev-vdW-DF2's tests of this slab with Cl, CO and an adatom, a finer k-mesh than the energies' moved an energy of adsorption by up to 0.03 eV (1.9%), a wider cell (where the site was the same) by 0.01 eV (0.7%), and more held layers by 0.05 eV (3.6%), where the percentages are of those energies' mean size. The film is taken to be this form of the crystal, though it may grow in another, or be amorphous.", "method": "Plane-wave PAW DFT. rev-vdW-DF2 made the structures and vibrations, from starts that learned potentials proposed, and r²SCAN+rVV10, optB88-vdW and RPBE are single points on those structures. optB88-vdW is close kin to rev-vdW-DF2, so their agreement shows little, and RPBE has no dispersion, so it binds large fragments too weakly. A star marks what is adsorbed. Each fragment is alone in its cell on a clean face, where a film that grows is crowded and rough. Energies are electronic, with no zero-point energy unless they say so. The slab is Al66Zr18, with its lowest 48 atoms held, in a cell of 1.47 nm² by 27.5 Å, with a dipole correction. Its k-mesh is 2×2 shifted for structures and 3×3 shifted for energies, which are extrapolated from a Gaussian smearing of 0.2 eV. Each energy had a search for lower electronic states. rev-vdW-DF2's also tested for a magnet, and the other methods have spin only where it found one. Free molecules and solids were relaxed in rev-vdW-DF2 too, in cells and meshes of their own, and each method has one cutoff for them and the slab. Atoms count as bonded within 1.22 times the sum of their covalent radii plus 0.1 Å, and hollows of different stacking aren't told apart. Wavenumbers are with the slab held still, so by the reduced mass the stretch of a bond to one of its atoms is too low, by up to about half where that atom is much the lighter.", "search": "The learned potential PET-MAD relaxed 112 starts, which were made by docking it at random sites. It then tried 96 changes to the lowest. Another learned potential relaxed 144 more starts. DFT relaxed 5 of the proposed structures.", "known_errors": ["Against 9 binding energies of H, O and small molecules on Ru, Rh and Ir, derived from measurements, the mean absolute error was 0.33 eV (29% of the mean size) in rev-vdW-DF2, 0.49 (43%) in r²SCAN+rVV10, 0.33 (29%) in optB88-vdW and 0.29 (25%) in RPBE. In rev-vdW-DF2, all of them were too strong. RPBE's error is mostly that of NH₃ and two alkanes, which it binds too weakly or not at all. In rev-vdW-DF2, 7 differences between them of over 0.2 eV (0.61 on average) were 25% off, and 100% had the right sign. So rev-vdW-DF2 missed our pass mark (0.2 eV and 25%, with differences under 50% off and 85% right in sign). Trends between faces are barely tested. No measured case had a halogen, a precursor or a large ligand, or was on Mo or a compound.", "In all 26 whole reactions that were checked against tabulated enthalpies (of metal halides, carbonyls and RuO₄), all four methods put the way from the gaseous precursor to the film too far uphill, by a mean 1.6 to 1.9 eV a molecule (47% to 57% of the mean size). Their spread doesn't show this error, and how it's shared among the steps is unknown.", "A random 75 early fragments were searched again, about three times as hard and from another seed. In rev-vdW-DF2 that found a state over 0.1 eV lower (3% of a mean formation energy) in 6 of them, by at most 0.8 eV. The larger ones among them had had about 50 to 65 starts on PET-MAD, where later ones have 112."], "first_starts_that_became_something_else_on_PET-MAD": {"ZrH2(cyclo[CCCHCHCH])* + Cl*": 1}, "formation_energy_eV": {"reaction": "Zr(solid) + 5 CH4(g) + HCl(g) → ZrCpCl* + 8 H2(g)", "rev-vdW-DF2": 1.71, "r²SCAN+rVV10": 2.11, "optB88-vdW": 1.61, "RPBE": 3.14, "range": "1.53 eV, 71% of their mean size (0.50 eV without RPBE)", "signs": "agree"}, "in_rev-vdW-DF2": {"bonded": "Zr to 5 Al; Cl to 1 Al", "bonds_to_the_slab_Å": {"Zr1–Al(s)": [2.87, 2.92, 2.94, 2.98, 3.14], "Cl12–Al(s)": [2.37]}, "own_bonds_Å": {"Zr1–C2": 2.51, "Zr1–C4": 2.54, "C2–C4": 1.41, "Zr1–C6": 2.52, "C4–C6": 1.43, "Zr1–C8": 2.5, "C6–C8": 1.43, "Zr1–C10": 2.5, "C2–C10": 1.43, "C8–C10": 1.42, "Zr1–Cl12": 2.59}, "bader_charge_e": 0.04, "bader_charges_e": {"Zr1": 1.34, "C2": -0.14, "C4": -0.14, "C6": -0.2, "C8": -0.15, "C10": -0.14, "Cl12": -0.8}, "work_function_eV": {"clean": 4.21, "with_it": 3.97}, "largest_move_of_a_slab_atom_Å": 0.33, "poses_and_their_eV_above_it_on_the_structures_mesh": [["Zr to 5 Al; Cl to 1 Al", 0.0], ["Zr to 5 Al; Cl to 1 Al", 0.02], ["Zr to 4 Al and 1 Zr; Cl to 1 Al", 0.33], ["Zr to 4 Al and 1 Zr; Cl to 1 Al", 0.38]], "structure_Å": "Zr1 0.00 0.00 1.44; C2 -1.32 -0.45 3.53; H3 -2.21 0.15 3.71; C4 -1.26 -1.69 2.85; H5 -2.11 -2.22 2.42; C6 0.10 -2.11 2.82; H7 0.45 -3.09 2.49; C8 0.88 -1.13 3.49; H9 1.96 -1.18 3.66; C10 0.01 -0.11 3.94; H11 0.30 0.79 4.47; Cl12 -0.07 2.49 2.12; Al(s) 0.06 0.07 -1.43; Al(s) 0.62 -2.46 -0.03; Al(s) 2.58 -0.43 0.14; Al(s) -0.48 2.63 -0.21; Al(s) -2.45 0.53 -0.16"}, "run_times": ["a search for a fragment's poses with the learned potential PET-MAD (96 atoms): 630 s on 16 vCPUs (AMD EPYC).", "relaxations with a learned potential, and not DFT (96 atoms): 12 s on one shared H100.", "rev-vdW-DF2 relaxation of a slab, 6 runs (84 to 96 atoms): 34 to 877 s each on 16 vCPUs (Intel Xeon).", "rev-vdW-DF2 single point on a slab, with a search for lower electronic states, 3 runs (84 to 96 atoms): 20 to 343 s each on 16 vCPUs (AMD EPYC).", "r²SCAN+rVV10 single point on a slab, with a search for lower electronic states, 2 runs (84 to 96 atoms): 112 to 172 s each on 16 vCPUs (AMD EPYC, Intel Xeon).", "optB88-vdW single point on a slab, with a search for lower electronic states, 2 runs (84 to 96 atoms): 47 to 71 s each on 16 vCPUs (AMD EPYC).", "RPBE single point on a slab, with a search for lower electronic states, 2 runs (84 to 96 atoms): 30 to 34 s each on 16 vCPUs (AMD EPYC).", "rev-vdW-DF2 force constants of an adsorbate by finite differences in the DFT code, 2 runs (96 atoms): 500 to 1,110 s each on 16 vCPUs (AMD EPYC, Intel Xeon)."]}